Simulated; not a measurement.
{"formula": "YCo4B", "space_group": "P6/mmm", "property": "pair of antisites", "of": {"defect": "B and Co on each other's sites", "charge": 0}, "method": {"name": "r²SCAN supercell, relaxed in a fixed cell", "program": "dft", "known_error": "It wasn't checked against measurement; in our tests larger cells changed it by up to 0.52 eV, and may change it by more where the two atoms aren't neighbours or leave their sites."}, "notes": ["Those differ slightly, which adds to the error of any difference between the runs, and can by itself fail a check.", "Two nearby atoms of unlike elements, from among B, Co and Y, were exchanged in a ferromagnetic supercell of 96 atoms that repeats every 10.9 Å, and all atoms were relaxed in the fixed cell.", "An element's sites are numbered in the order in which the structure lists them.", "The remaining notes are on the crystal's structure and ground state.", "r²SCAN puts the magnetic metals Cr, Fe and Co too low in energy beside many of their compounds, so one that has been made can seem unstable, most of all where that element is among its competing phases.", "r²SCAN can give a metal moments that are too large, or that the real one lacks, and can choose the wrong order."], "caution": "The crystal's structure or ground state is in some doubt; see the notes after the results.", "structure": {"cell": {"a": 5.023, "c": 6.759}, "sites": [["Y", "1a", 0, 0, 0], ["Y", "1b", 0, 0, 0.5], ["Co", "2c", "1/3", "2/3", 0], ["Co", "6i", 0.5, 0, 0.2859], ["B", "2d", "1/3", "2/3", 0.5]], "relaxed_in": "r²SCAN", "starting_structure": "a measured one from the Crystallography Open Database"}, "values": {"energy_to_exchange_two_nearby_atoms_eV": 1.65}, "ground_state": {"method": "r²SCAN", "program": "dft", "energy_above_hull_meV_per_atom": 57, "magnetic_order": "ferromagnetic", "kind_of_order_is_decided_in_this_method": false}, "notes_on_the_results": {"notes": ["The cheapest pair that stays exchanged is B–Co1 (3.38 Å), whose exchange takes 1.65 eV.", "The mean distance to the atoms that were nearest to each site goes from 2.05 to 2.30 Å with Co on B's site (6 Co) and from 2.42 to 2.18 Å with B on Co1's site (6 Co). The distances that shorten by 0.4 Å or more, to under 3.6 Å, are 3 Co–Co from 3.86 to 3.27 Å.", "The exchanged atoms' moments: Co +1.9 μB, against +1.9 on its own site. Each is counted in a sphere whose size follows the atom's shortest bond, so part of a change can come from that. It changes the crystal's net moment by +1.67 μB.", "The swap is set against the supercell relaxed without it, which lies 0.03 eV above the undistorted crystal. A learned potential (PET-OMat) finds the crystal itself ready to distort, which may be its own error, so DFT started from the undistorted crystal. Other minima weren't looked for, and one may be lower. Also relaxed: B–Co2 (2.06 Å), 0.02 eV higher; B–Co2 (2.04 Å), 0.16 eV higher; Co1–Y1 (2.83 Å), 1.10 eV higher; Co1–Y2 (4.41 Å), 2.02 eV higher; Co1–Y2 (4.48 Å), 2.04 eV higher; Co2–Y1 (4.79 Å), 2.51 eV higher; Co2–Y1 (4.70 Å), 2.68 eV higher; Co2–Y2 (2.94 Å), 2.73 eV higher; Co2–Y2 (2.88 Å), 2.82 eV higher; Co2–Y1 (5.42 Å), 3.22 eV higher; B–Y1 (4.47 Å), 3.78 eV higher; B–Y1 (4.42 Å), 4.09 eV higher; and 2 more. Part of that comparison is only on the relaxation's coarser k-points. Co1–Y1 (2.94 Å), B–Y2 (2.92 Å), B–Y2 (2.85 Å), Co2–Y1 (3.16 Å) and Co2–Y1 (3.18 Å) don't count, since on relaxing one of the two atoms goes back to its own site.", "The remaining notes are on the crystal's structure and ground state.", "The magnetic order is undecided, since no other order was obtained on this structure.", "A distortion to a lower symmetry strains the crystal by up to 1.4% and shifts atoms by up to 0.03 Å, which is averaged out in the structure that is given."]}, "run_times": {"this_property": ["The learned potential PET-OMat, relaxations of a supercell with an antisite pair, 2 runs (96 atoms): 41 s (5 defect positions) and 89 s (15 defect positions) on 16 vCPUs.", "r²SCAN relaxation in a fixed cell, 8 runs (96 atoms, 16 k-points, spin-polarised): from 15 s (5 steps) to 66 s (26 steps) on one H100 GPU, summing to 4.2 min.", "r²SCAN relaxation in a fixed cell, 14 runs (96 atoms, 16 k-points, spin-polarised): from 9.3 min (7 steps) to 51 min (19 steps) on 16 vCPUs, summing to 4.9 h.", "r²SCAN single point, with its SCF unconverged, 4 runs (96 atoms, 16 k-points, spin-polarised): 31 to 56 min each on 16 vCPUs, summing to 2.7 h.", "r²SCAN single point, 3 runs (96 atoms, 16 k-points, spin-polarised): 44 to 85 min each on 32 vCPUs, summing to 3.3 h.", "r²SCAN single point, 3 runs (96 atoms, 16 k-points, spin-polarised): 4.9 to 9.5 min each on one H100 GPU, summing to 20 min.", "r²SCAN single point, 2 runs (96 atoms, 16 k-points, spin-polarised): 34 to 80 min each on 16 vCPUs.", "r²SCAN single point, 5 runs (96 atoms, spin-polarised): from 11 s (16 k-points) to 64 s (147 k-points) on one H100 GPU, summing to 2.5 min.", "r²SCAN single point, 4 runs (spin-polarised): from 2.2 min (12 atoms, 1,176 k-points) to 12 min (96 atoms, 16 k-points) on 16 vCPUs, summing to 27 min.", "r²SCAN single point (12 atoms, 128 k-points, spin-polarised): 17 s on 4 vCPUs (AMD EPYC 9R45).", "r²SCAN single point, 3 runs (96 atoms, 147 k-points, spin-polarised): 18 to 23 min each on 32 vCPUs, summing to 62 min.", "Together these used 296 vCPU-hours and 27 min of an H100.", "Its runs, timed or not, include those on the perfect crystal."]}}